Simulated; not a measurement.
{"formula": "Zn4Ga5Al2", "space_group": "Immm", "property": "relaxed structure and formation energy", "method": {"name": "r²SCAN", "program": "dft", "known_error": "On alloys and other crystals with few anions or none in our tests, it missed measured formation enthalpies by 0.05 eV per atom and volumes by 1.5% on average. Its competing phases and elements may have used any of our builds. Put on one zero, their energies agreed within 0.13 meV per atom in nine of ten, but about one magnetic run in fifty ended in another state."}, "notes": ["The hull is built from a list of measured and predicted phases of these elements, in the same method. Most of those were relaxed by a learned potential and then loosely by DFT, which in a few left the potential's cell as it was.", "The states at the Fermi level are averaged over about 0.1 eV.", "A label such as Zn1 counts that element's sites, in the structure's order.", "The formation energy is relative to hcp Zn, α-Ga and fcc Al.", "Our list of phases has no other structure of this formula, so none was compared."], "structure": {"cell": {"a": 3.268, "b": 8.081, "c": 13.996}, "sites": [["Zn", "4g", 0, 0.2653, 0], ["Zn", "4i", 0, 0, 0.4146], ["Ga", "2b", 0, 0.5, 0.5], ["Ga", "8l", 0, 0.3326, 0.1947], ["Al", "4i", 0, 0, 0.1542]], "relaxed_in": "r²SCAN", "before_relaxation": {"source": "a calculated one from the Alexandria database", "space_group": "Immm", "cell": {"a": 3.266, "b": 8.369, "c": 14.183}, "sites": [["Zn", "4g", 0, 0.2601, 0], ["Zn", "4i", 0, 0, 0.4143], ["Ga", "2b", 0, 0.5, 0.5], ["Ga", "8l", 0, 0.3311, 0.1942], ["Al", "4i", 0, 0, 0.1562]]}}, "values": {"formation_energy_eV_per_atom": 0.122, "energy_above_hull_meV_per_atom": 122, "cohesive_energy_eV_per_atom": 2.36, "band_gap_eV": 0.0, "states_at_fermi_level_per_eV_per_atom": 0.3, "unenhanced_sommerfeld_coefficient_mJ_per_K2_per_mol_of_atoms": 0.7, "density_g_per_cm3": 5.97, "volume_Å3_per_atom": 16.8, "magnetic_order": "none", "dimensions_of_bonding": 3, "is_polar": false, "nearest_neighbours_Å": {"Zn–Zn": 2.39, "Zn–Ga": 2.62, "Ga–Al": 2.71}, "neighbours": {"Zn1": "4 Ga (2 at 2.70 and 2 at 2.78 Å), 6 Zn (4 at 2.77 and 2 at 3.27 Å) and 2 Al at 3.04 Å", "Zn2": "5 Zn (1 at 2.39 and 4 at 2.77 Å) and 4 Ga at 2.62 Å", "Ga1": "4 Zn at 2.70 Å and 4 Al at 2.71 Å", "Ga2": "3 Zn (2 at 2.62 and 1 at 2.78 Å), 5 Ga (2 at 2.62, 1 at 2.71 and 2 at 3.27 Å) and 3 Al (1 at 2.75 and 2 at 3.00 Å)", "Al": "8 Ga (2 at 2.71, 2 at 2.75 and 4 at 3.00 Å), 2 Zn at 3.04 Å and 2 Al at 3.27 Å"}, "lowest_mixture_of_other_formulas": [{"formula": "Ga", "share_of_atoms": 0.455}, {"formula": "Zn", "share_of_atoms": 0.364}, {"formula": "Al", "share_of_atoms": 0.182}], "energy_above_that_mixture_meV_per_atom": 122}, "notes_on_the_results": {"notes": ["DFT reaches this structure both by itself and after a learned potential has taken the relaxation's first steps. No distortion of lower symmetry was looked for, except any that an order of spins or orbitals brings, so the crystal may be unstable against one.", "No lower state came from starting with parallel spins."]}, "run_times": {"relaxation_and_ground_state": ["The learned potential PET-MAD, first guess at the structure, which DFT may not use (11 atoms): 15 s on 4 vCPUs (AMD EPYC).", "r²SCAN single point, 10 runs (11 atoms): from 11 s (48 k-points, spin-polarised) to 27 s (480 k-points) on 4 vCPUs (Intel Xeon), summing to 3.1 min.", "r²SCAN relaxation, 4 runs (11 atoms): from 14 s (225 k-points, 7 steps) to 29 s (480 k-points, 11 steps) on 16 vCPUs (Intel Xeon), summing to 74 s.", "r²SCAN relaxation (11 atoms, 80 k-points, 6 steps): 42 s on 4 vCPUs (Intel Xeon).", "r²SCAN single point with band energies (11 atoms, 225 k-points, bands at 205 k-points): 8 s on 16 vCPUs (AMD EPYC).", "Together these used 38 vCPU-minutes."]}}